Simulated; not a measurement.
{"what": "The passage of one Ti atom through graphene with a divacancy whose 4 rim atoms each carry one H.", "series": ["Metals through graphene with a divacancy whose 4 rim atoms each carry one H (the metal changes)", "Ti through openings in graphene (the opening changes)"], "method": "Plane-wave PAW DFT in our DFT code, with a smooth cutoff about 510 eV, Gaussian smearing of 0.05 eV, a dipole correction and a search for lower electronic states at each minimum and top. Structures, and every value that names no other method, are from r²SCAN+rVV10 on a shifted 2×2 k-mesh, at its own lattice constant. The values of HSE06+rVV10, rev-vdW-DF2, RPBE are single points at those structures, and not their own minima or saddles. HSE06's rVV10 has our DFT code's own fitted damping. RPBE has no dispersion. Each value under energies includes the change that r²SCAN+rVV10 gave on a shifted 4×4 k-mesh. The periodic cell is neutral, with one guest, and the sheet free-standing, with no substrate, metal film or field. Energies are static, with no zero-point or thermal terms, and with collinear spin and no spin–orbit coupling.", "search": "The learned potential PET-MAD-S 1.6 proposed the structures: it dropped the atom on up to ten spots of each face (or of one, where they're alike) and put it at 16 random places in the sheet, all within 2.5 Å of the defect's middle, and relaxed 15 ways through, of which 1 had its minima relaxed in DFT. The minima and tops given here were then relaxed in r²SCAN+rVV10, with every atom free and the cell fixed, the tops by a climbing elastic band. The atom was also dropped into the widest channel in r²SCAN+rVV10 itself. The path is the lowest over all those hops, which may be joined through copies by symmetry. Hops that looked far lower than the highest weren't climbed. No path was tried on which the atom stays behind in place of one of the sheet's, so a lower route may exist. The landings and the path were chosen on the coarser k-mesh. In choosing the deepest minimum, one more within 0.15 eV of the lowest was also compared on the finer one.", "lab_check": "The barriers are unchecked, as we found no measured one for a metal's passage through a known opening. Against related measurements, mostly on supported sheets or bulk crystals, r²SCAN+rVV10 missed two of our marks. Taking a top under the free atom's energy plus 0.3 eV as passable, it gave 4 of 5 reported outcomes (3 of them inferred with DFT's help), but not the only one that was blocked, Au at bilayer silica. For K on graphene it gave a binding 46% (0.46 eV) stronger, and a height just over 7% lower, than those on graphite, against marks of 25% and 7%. It met our marks on 6 bond lengths in graphene's holes (1.2% off on average; 4 are EXAFS fits of N-doped carbon powders) and on adatoms' sites and magnetism (5 of 6 right, but not Co's site).", "known_errors": "The search can miss a lower path or minimum. A second one, with other random starts and twice the effort, moved 5 of 58 random cases' barriers by over 0.1 eV: one down by 0.4 eV (53%), and four up by 8 to 14%. Another learned potential led DFT to a barrier over 0.1 eV lower in 2 of 27 (by 4 to 5%), and to such a deeper minimum in 1 of 28 (by 7% of its binding). Cells about twice as large moved 10 barriers by 0.05 eV on average (1.5% of their mean, but 45% of the smallest), and their binding energies by up to 7%, though the cases that depend most on the k-mesh weren't among them. In 4 cases VASP, on the same structures, differed by up to 0.02 eV in the barrier (at most 8%) and up to 0.13 eV in the binding energy (29% of that one).", "definitions": "A minimum counts if the guest has pulled none of the sheet's atoms from its place and lies within 3.3 Å of the defect's axis, or else only where no other was found. A landing is the lowest such one that an atom dropped from that side relaxed into, which can lie within the sheet, or at which the proposed paths stopped at over 0.5 Å from the middle on that side, if the way from there has the same top. A barrier is the path's top over that landing, so it leaves out the energy to get away again afterwards. The binding energy is the free atom's and the empty sheet's, less that of the deepest minimum that counts, which needn't lie on the path. A height is over the sheet's middle plane, as that lies about the atom. The solid metal is hcp Ti.", "empty_sheet": {"cell": "C70H4", "unstrained_lattice_constant_A": 2.455, "faces_are_alike": true, "widest_straight_channel_radius_to_the_nuclei_A": 1.35, "buckling_A": 1.16, "cell_moment_muB": {"r²SCAN+rVV10": 0.0, "HSE06+rVV10": 0.0, "rev-vdW-DF2": 0.0, "RPBE": 0.0}, "work_function_of_the_upper_face_eV": 4.27, "about": "This is the lowest form that was found from starts near the plain cut. One whose atoms have hopped to other sites could be lower.", "largest_move_as_the_opening_relaxed_A": 1.48}, "free_atom_moment_muB": {"r²SCAN+rVV10": 4.0, "HSE06+rVV10": 2.0, "rev-vdW-DF2": 3.47, "RPBE": 3.67}, "outcome": "In r²SCAN+rVV10 the opening holds the atom 0.9 eV more tightly than the perfect sheet does, so getting away costs more than passing.", "energies": {"barrier_from_above_eV": {"r²SCAN+rVV10": 0.45, "HSE06+rVV10": 0.44, "rev-vdW-DF2": 0.44, "RPBE": 0.44}, "binding_energy_eV": {"r²SCAN+rVV10": 2.44, "HSE06+rVV10": 2.13, "rev-vdW-DF2": 2.95, "RPBE": 2.14}, "top_over_the_free_atom_eV": {"r²SCAN+rVV10": -1.99, "HSE06+rVV10": -1.7, "rev-vdW-DF2": -2.51, "RPBE": -1.7}, "deepest_minimum_over_the_solid_metal_eV": {"r²SCAN+rVV10": 2.43}, "top_over_the_solid_metal_eV": {"r²SCAN+rVV10": 2.89}, "deepest_minimum_over_an_adatom_on_the_perfect_sheet_eV": {"r²SCAN+rVV10": -0.94, "HSE06+rVV10": -0.79, "rev-vdW-DF2": -1.18, "RPBE": -1.02}, "top_over_an_adatom_on_the_perfect_sheet_eV": {"r²SCAN+rVV10": -0.49, "HSE06+rVV10": -0.36, "rev-vdW-DF2": -0.75, "RPBE": -0.58}}, "agreement": {"barrier_from_above": "The 4 functionals span 0.01 eV (2% of r²SCAN+rVV10's value), and agree on the sign.", "binding_energy": "The 4 functionals span 0.82 eV (34% of r²SCAN+rVV10's value), and agree on the sign.", "top_over_the_free_atom": "The 4 functionals span 0.81 eV (41% of r²SCAN+rVV10's value), and agree on the sign."}, "rates": {"about": "log₁₀ of the passages a second of an atom at the upper landing, by Arrhenius's law with an assumed, and not calculated, attempt frequency of 10¹³ per second. It leaves out getting away on the far side, and the atom's leaving by easier ways.", "at_100_C": {"r²SCAN+rVV10": 6.9, "HSE06+rVV10": 7.1, "rev-vdW-DF2": 7.1, "RPBE": 7.1, "spread_in_decades": 0.1}, "at_400_C": {"r²SCAN+rVV10": 9.6, "HSE06+rVV10": 9.7, "rev-vdW-DF2": 9.7, "RPBE": 9.7, "spread_in_decades": 0.1}}, "landing_from_above": {"height_A": 0.61, "nearest_neighbours_A": {"H": [1.99, 1.99, 2.05, 2.05], "C": [2.03, 2.03, 2.18, 2.18, 2.39, 2.39]}, "guest_hirshfeld_moment_muB": 0.07, "guest_bader_charge_e": 1.53, "largest_move_of_a_sheet_atom_A": 0.8, "cell_moment_muB": {"r²SCAN+rVV10": 0.0, "HSE06+rVV10": 0.0, "rev-vdW-DF2": 0.0, "RPBE": 0.0}, "work_function_of_the_upper_face_eV": 3.94}, "top_of_the_path": {"height_A": -0.41, "nearest_neighbours_A": {"C": [1.99, 1.99, 2.18, 2.18], "H": [2.0, 2.0, 2.01, 2.01]}, "guest_hirshfeld_moment_muB": 0.43, "guest_bader_charge_e": 1.5, "largest_move_of_a_sheet_atom_A": 1.08, "cell_moment_muB": {"r²SCAN+rVV10": 0.0, "HSE06+rVV10": 0.0, "rev-vdW-DF2": 0.0, "RPBE": 0.0}, "work_function_of_the_upper_face_eV": 3.99, "energy_of_bending_the_sheet_alone_eV": 2.93}, "path": {"about": "From above to below, in r²SCAN+rVV10, without the finer mesh. Energies count from the landing from above, and the images' include the smearing's entropy.", "steps": [{"minimum_eV": 0.0, "height_A": 0.61, "nearest_neighbours_A": {"H": [1.99, 1.99, 2.05, 2.05], "C": [2.03, 2.03, 2.18, 2.18, 2.39, 2.39]}}, {"hop": "climbed", "top_eV": 0.46, "images_height_A": [0.61, 0.38, -0.41, -0.7, -0.61], "images_eV": [0.0, 0.1, 0.46, 0.06, 0.0], "images_cell_moment_muB": [0.0, 0.0, 0.0, 0.0, 0.0]}, {"minimum_eV": 0.0, "height_A": -0.61, "nearest_neighbours_A": {"H": [1.99, 1.99, 2.05, 2.05], "C": [2.03, 2.03, 2.18, 2.18, 2.39, 2.39]}}], "crosses_this_far_from_the_axis_A": 0.4}, "structures": {"about": "Cartesian positions in Å, from r²SCAN+rVV10, of the guest and of 24 of the sheet's atoms about its way.", "cell": [[14.728, 0.0, 0.0], [-7.364, 12.755, 0.0], [0.0, 0.0, 14.0]], "empty": ["C -1.83 2.49 0.25", "C -0.61 1.87 0.58", "C 1.84 -3.91 -0.16", "C 0.61 -1.87 -0.58", "C 1.83 -2.49 -0.25", "C 1.92 0.40 0.58", "C 3.07 -0.34 0.25", "C 0.61 2.52 0.52", "C 1.87 1.79 0.52", "C 0.62 3.92 0.30", "C 3.05 -1.76 0.00", "C 3.08 2.50 0.30", "C -4.30 -0.36 -0.16", "C -3.08 -2.50 -0.30", "C -3.07 0.34 -0.25", "C -1.92 -0.40 -0.58", "C -3.05 1.76 0.00", "C -0.62 -3.92 -0.30", "C -1.87 -1.79 -0.52", "C -0.61 -2.52 -0.52", "H -1.04 0.14 -0.86", "H -0.64 0.83 0.86", "H 1.04 -0.14 0.86", "H 0.64 -0.83 -0.86"], "landing_from_above": ["Ti -0.22 -0.38 0.45", "C -1.84 2.45 0.23", "C -0.59 1.76 0.55", "C 1.86 -3.92 -0.20", "C 0.66 -1.86 -0.63", "C 1.87 -2.52 -0.28", "C 1.82 0.37 0.55", "C 3.04 -0.36 0.23", "C 0.64 2.52 0.47", "C 1.86 1.82 0.47", "C 0.63 3.92 0.29", "C 3.06 -1.77 0.00", "C 3.08 2.50 0.29", "C -4.32 -0.35 -0.20", "C -3.09 -2.50 -0.33", "C -3.11 0.36 -0.28", "C -1.94 -0.36 -0.63", "C -3.06 1.76 0.00", "C -0.62 -3.92 -0.33", "C -1.87 -1.79 -0.57", "C -0.62 -2.51 -0.57", "H -1.20 0.19 -1.26", "H -0.64 1.21 1.57", "H 1.36 0.05 1.57", "H 0.77 -0.95 -1.26"], "top_of_the_path": ["Ti -0.02 -0.03 -0.52", "C -1.83 2.47 0.17", "C -0.60 1.82 0.49", "C 1.87 -3.91 -0.19", "C 0.69 -1.87 -0.81", "C 1.89 -2.51 -0.34", "C 1.87 0.39 0.49", "C 3.05 -0.35 0.17", "C 0.64 2.53 0.55", "C 1.88 1.82 0.55", "C 0.63 3.93 0.39", "C 3.06 -1.77 -0.06", "C 3.09 2.51 0.39", "C -4.32 -0.34 -0.19", "C -3.07 -2.48 -0.33", "C -3.12 0.38 -0.34", "C -1.96 -0.34 -0.81", "C -3.06 1.77 -0.06", "C -0.62 -3.90 -0.33", "C -1.87 -1.80 -0.64", "C -0.63 -2.52 -0.64", "H -1.56 0.05 -1.81", "H -0.71 0.89 1.11", "H 1.12 -0.17 1.11", "H 0.83 -1.32 -1.81"]}, "run_times": ["relaxation with r²SCAN+rVV10 in our DFT code (2 atoms): 4 s on 8 vCPUs (AMD EPYC).", "starting structures, relaxed by the learned potential PET-MAD-S 1.6 (74 atoms): 76 s on 4 vCPUs (AMD EPYC).", "r²SCAN+rVV10 relaxations in our DFT code, with searches for lower electronic states, 17 runs (74 to 75 atoms): 94 to 838 s each on 16 vCPUs (AMD EPYC, Intel Xeon).", "a search for resting places and paths, by the learned potential PET-MAD-S 1.6 (75 atoms): 966 s on 8 vCPUs (AMD EPYC).", "r²SCAN+rVV10 climbing elastic band in our DFT code, with a search for lower electronic states at its top (75 atoms): 1,760 s on 16 vCPUs (AMD EPYC).", "single points in our DFT code, with searches for lower electronic states, by r²SCAN+rVV10, rev-vdW-DF2, RPBE, 5 runs (1 to 75 atoms): 303 to 1,032 s each on 16 vCPUs (AMD EPYC).", "HSE06+rVV10 single point in our DFT code, started from r²SCAN+rVV10's, with searches for lower electronic states, 3 runs (74 to 75 atoms): 33 to 45 s each on one H200.", "single points in our DFT code, with searches for lower electronic states, by r²SCAN+rVV10 (74 atoms): 280 s on 16 vCPUs (AMD EPYC).", "HSE06+rVV10 single point in our DFT code, started from r²SCAN+rVV10's, with searches for lower electronic states (1 atoms): 19 s on one H100.", "r²SCAN+rVV10 single points of the free atom in our DFT code, from 2 starts of its spin, with searches for lower electronic states (1 atoms): 123 s on 8 vCPUs (AMD EPYC).", "rev-vdW-DF2 single points of the free atom in our DFT code, from 2 starts of its spin, with searches for lower electronic states (1 atoms): 105 s on 8 vCPUs (Intel Xeon).", "RPBE single points of the free atom in our DFT code, from 2 starts of its spin, with searches for lower electronic states (1 atoms): 50 s on 8 vCPUs (AMD EPYC).", "HSE06+rVV10 single points of the free atom in our DFT code, from 2 starts of its spin, with searches for lower electronic states (1 atoms): 210 s on 8 vCPUs (AMD EPYC).", "r²SCAN+rVV10 relaxation of the solid metal in our DFT code (2 atoms): 12 s on 8 vCPUs (AMD EPYC)."]}